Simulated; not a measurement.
{"formula": "Fe3Sn2", "space_group": "R-3m", "property": "relaxed structure and ground state", "method": {"name": "optB86b-vdW", "program": "VASP 6.6.1", "in_general": "The crystal is relaxed with density functional theory in VASP, a plane-wave PAW code, using optB86b-vdW, a nonlocal van der Waals functional, with spin. DFT starts from a learned potential's guess (PET-MAD or PET-OMat) where that lies near the starting structure, and from the starting structure too where the guess goes far. A few collinear magnetic orders are tried wherever a moment survives, and the relaxation keeps the starting symmetry unless such an order lowers it. All this is at 0 K, for perfectly ordered crystals, without zero-point energy, spin–orbit coupling or a Hubbard U. VASP gives the energies, forces and stresses, and our own optimiser moves the atoms and the cell, with the stress corrected for the finite cutoff.", "caveats": ["This functional's exchange is a GGA's, which makes a magnetic insulator's gap far too narrow, or closes it. In our test rev-vdW-DF2 gave NiCl₂ 1.0 eV, where HSE06 gave 4.2."]}, "notes": ["This functional's exchange is a GGA's, which makes a magnetic insulator's gap far too narrow, or closes it. In our test rev-vdW-DF2 gave NiCl₂ 1.0 eV, where HSE06 gave 4.2."], "structure": {"cell": {"a": 5.286, "c": 19.587}, "sites": [["Fe", "18h", 0.1597, 0.8403, 0.4472], ["Sn", "6c", 0, 0, 0.1044], ["Sn", "6c", 0, 0, 0.3307]], "relaxed_in": "optB86b-vdW", "starting_structure": "a calculated one from the Materials Project", "before_relaxation": {"space_group": "R-3m", "cell": {"a": 5.327, "c": 20.003}, "sites": [["Fe", "18h", 0.1595, 0.8405, 0.4469], ["Sn", "6c", 0, 0, 0.1046], ["Sn", "6c", 0, 0, 0.3303]]}}, "values": {"volume_Å3_per_atom": 15.8, "density_g_per_cm3": 8.51, "band_gap_eV": 0.0, "magnetic_order": "ferromagnetic", "net_spin_moment_μB_per_formula_unit": 6.09, "largest_atomic_spin_moment_μB": 2.12}, "notes_on_the_results": {"notes": ["Relaxed Fe₃Sn₂: space group R-3m, 10 atoms in the primitive cell, 15.80 Å³ per atom, 8.51 g/cm³", "Neighbours: Fe has 6 Fe (4 at 2.53 and 2 at 2.75 Å) and 5 Sn at 2.65 to 2.76 Å. Sn1 has 9 Fe (6 at 2.65 and 3 at 2.76 Å). Sn2 has 6 Fe (3 at 2.70 and 3 at 2.71 Å) and 3 Sn at 3.05 Å.", "Elemental Fe couldn't be calculated in optB86b-vdW, so there is no formation energy.", "Magnetism: ferromagnetic, with a net moment of 6.09 μB per formula unit (μ₀M = 0.898 T). The moments within atomic spheres, whose radii are about 0.4 of each atom's shortest bond and so grow with it, are Fe 2.12, Sn1 −0.08, Sn2 −0.06 μB.", "This is the lowest state found from 16 collinear starts. On the structure relaxed from parallel spins, rougher runs with fewer k-points give the states these energies in meV per Fe, by the share of Fe–Fe pairs that are opposed: parallel, 0; none at 2.53 Å, none at 2.75 Å and all at 4.46 Å, +17.3; none at 2.53 Å, 2/3 at 2.75 Å and 1/3 at 4.46 Å, +86; half at 2.53 Å, none at 2.75 Å and none at 4.46 Å, +124. With each relaxed and with the full k-points, the best other state lies 15.6 meV per Fe higher. The list leaves out further states, from +128 up.", "Band gap (optB86b-vdW): none, so it is a metal. The density of states at the Fermi level, averaged over about 0.1 eV, is 0.42 per eV per atom. Its spin polarisation is 44%, in favour of the majority spin."]}, "run_times": {"this_calculation": ["VASP, optB86b-vdW single point, 13 runs (10 atoms): from 54 s (36 k-points, spin-polarised, light settings) to 90 min (196 k-points, spin-polarised, light settings) on 16 vCPUs, summing to 2.2 h.", "VASP, optB86b-vdW single point, 8 runs (20 atoms, spin-polarised): from 7.7 min (98 k-points, light settings) to 14 min (169 k-points) on 32 vCPUs, summing to 78 min.", "The learned potential PET-OMat, finite-difference Hessian to precondition DFT's relaxation, 3 runs: from 8 s (10 atoms) to 10 s (20 atoms) on 4 vCPUs, summing to 27 s.", "VASP, optB86b-vdW relaxation, 2 runs (10 atoms, 196 k-points, spin-polarised): 12 min (4 steps) and 30 min (5 steps) on 16 vCPUs.", "VASP, optB86b-vdW relaxation (20 atoms, 100 k-points, spin-polarised, 3 steps): 27 min on 32 vCPUs (AMD EPYC).", "VASP, optB86b-vdW single point with band energies (10 atoms, 338 k-points, bands at 90 k-points, spin-polarised): 16 min on 16 vCPUs (AMD EPYC).", "Together these used 106 vCPU-hours."]}}